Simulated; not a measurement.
{"material": "Mo5Si3", "space_group": "I4/mcm (140)", "method": "Plane-wave PAW DFT in our DFT code, on a perfect, fully ordered crystal, which may really be disordered, or stable only at another pressure or temperature. The main method, r²SCAN, relaxed it at 0 K within its space group, and searched its primitive cell for a lower electronic or magnetic state. Its Fermi surface is in r²SCAN, PBEsol, LAK (the meta-GGA of Lebeda, Aschebrock and Kümmel), HSE06 and r²SCAN with spin–orbit coupling, all from that structure and any moments, with no further search. Spin–orbit coupling is left out unless it's named. The interpolated bands were cut into sheets at a row of energies, for a thermal mean at 295 K, and Chambers's formula was summed over the electrons' semiclassical orbits on them, without magnetic breakdown. Except in any section on phonons, the scattering isn't calculated. Every state is assumed to have either the same mean free path λ or the same relaxation time, whose size then cancels from the weak-field Hall coefficient. In r²SCAN, PBEsol, LAK, HSE06 and r²SCAN with spin–orbit coupling the sheets are the program's coarser ones, since the run with the usual ones failed. The Hall tensors for assumed scattering in r²SCAN, PBEsol, LAK, HSE06 and r²SCAN with spin–orbit coupling, at 295 K, and any bands' parts of them, come instead from further runs, in which our own code summed the weak-field limit of Chambers's formula over the sheets' triangles, with no orbits. Those sheets were cut at the usual accuracy, though in PBEsol, LAK, HSE06 and r²SCAN with spin–orbit coupling without the program's optional refinement.", "definitions": "The Hall tensor R is that of E = (R B) × J, and is negative for electrons. Its mean is a third of its trace. The Hall density is 1/|eR|, from that mean, and counts the carriers only for a single round pocket. ρλ is the resistivity times an equal path, and its mean is that of the mean conductivity. The Hall mobility is the size of the mean R over the mean resistivity, so in an anisotropic metal it mixes directions. It's left out where the anisotropy is extreme, or puts it above the mobility for every choice of axes. The ballistic conductance is per area of the named plane. x lies along a, y in the plane of a and b, and z at right angles to both.", "tests": "Our tests, as shares of a Hall tensor's largest component (or of 0.5e-10 m³/C, if that is more), for assumed scattering: in the main method, finer meshes and sheets moved about 4,000 metals' tensors at 0 K by a median 0.3%, about one in 100 by over 10%, and the worst by 56%. Our own sum over the triangles stands in for the orbits where the usual sheets failed, where ρλ differs over tenfold between directions, or where the tensors at 0 and 295 K lie very far apart. In PBEsol, VASP with BoltzTraP2 repeated 131 cells of up to 8 atoms within a median 2.5% for equal paths and 5% for equal times, though a tenth were over about 20% off, and the worst 73%. The finer settings moved the mean transverse magnetoresistance at 100 T nm by a median 0.3% of itself and up to 20%, where it's over 0.001%. HSE06's k-mesh is twice as coarse as the others', and neither it nor the phonons' meshes were tested.", "lab_check": "Our Hall coefficients missed their lab check, which was fixed beforehand for equal paths. In 15 nonmagnetic compounds at room temperature, two of them silicides and none an aluminide, the main method's differed from the measured ones by a median 59%, with one sign wrong, and 5 of 14 elements' signs were wrong too. For equal times the compounds' differed by 57%, with no sign wrong. With the phonons' own scattering they differed by 39%, with no sign wrong, in the 14 that gave a value. Most of the measurements are of films or were read off figures, and three doubtful ones were left out. Other studies of three of our worst misses, which we looked for only afterwards, differ from those used by up to tenfold and lie nearer to ours, so these figures may overstate our errors up to twofold.", "series": ["The Mo–Si system: Hall coefficients", "Crystals in I4/mcm with 2+4 Si and 2+8 X in the primitive cell: Hall coefficients"], "doubts": ["Some of these results are doubtful; see the notes after them."], "with_the_phonons'_scattering": "Its phonons weren't calculated, so its stability is unchecked too.", "Hall_coefficient_at_295_K_for_assumed_scattering_1e-10_m3_C": {"r²SCAN": {"equal_mean_free_paths": {"field along a": -2.7, "field along c": 0.876, "mean": -1.51}, "equal_relaxation_times": {"field along a": -1.21, "field along c": 2.14, "mean": -0.093}}, "PBEsol": {"equal_mean_free_paths": {"field along a": -3.01, "field along c": -0.012, "mean": -2.01}, "equal_relaxation_times": {"field along a": -1.3, "field along c": 1.53, "mean": -0.355}}, "LAK": {"equal_mean_free_paths": {"field along a": -2.22, "field along c": 1.57, "mean": -0.959}, "equal_relaxation_times": {"field along a": -1.1, "field along c": 2.8, "mean": 0.201}}, "HSE06": {"equal_mean_free_paths": {"field along a": -1.99, "field along c": 2.22, "mean": -0.584}, "equal_relaxation_times": {"field along a": -1.1, "field along c": 3.77, "mean": 0.522}}, "r²SCAN with spin–orbit coupling": {"equal_mean_free_paths": {"field along a": -2.7, "field along c": 0.925, "mean": -1.49}, "equal_relaxation_times": {"field along a": -1.28, "field along c": 2.25, "mean": -0.107}}}, "its_mean_for_equal_paths": {"sign": "All 5 methods with a value have it negative, though they share that assumption.", "range_across_methods_1e-10_m3_C": 1.43, "as_percent_of_their_mean_size": 110.0, "equal_times_give_the_opposite_sign_in": ["LAK", "HSE06"]}, "from_that_mean": {"r²SCAN": {"sign": "as of electrons", "Hall_density_1e22_per_cm3": 4.13, "Hall_density_per_atom": 0.587, "Hall_mobility_for_each_nm_of_path_cm2_V_s": 0.948}, "PBEsol": {"sign": "as of electrons", "Hall_density_1e22_per_cm3": 3.1, "Hall_density_per_atom": 0.441, "Hall_mobility_for_each_nm_of_path_cm2_V_s": 1.29}, "r²SCAN with spin–orbit coupling": {"sign": "as of electrons", "Hall_density_1e22_per_cm3": 4.18, "Hall_density_per_atom": 0.594, "Hall_mobility_for_each_nm_of_path_cm2_V_s": 0.923}}, "by_band_in_r²SCAN_for_equal_paths": {"about": "The bands near the Fermi level, upwards in energy, but for those with next to no part. Two that a screw axis sticks together on a face of the zone count as one.", "bands": [{"percent_of_the_conductivity": 10.0, "part_of_the_mean_Hall_coefficient_1e-10_m3_C": 1.04}, {"percent_of_the_conductivity": 29.6, "part_of_the_mean_Hall_coefficient_1e-10_m3_C": 2.23}, {"percent_of_the_conductivity": 42.8, "part_of_the_mean_Hall_coefficient_1e-10_m3_C": -2.11}, {"percent_of_the_conductivity": 14.1, "part_of_the_mean_Hall_coefficient_1e-10_m3_C": -1.72}, {"percent_of_the_conductivity": 3.5, "part_of_the_mean_Hall_coefficient_1e-10_m3_C": -0.929}, {"percent_of_the_conductivity": 0.0, "part_of_the_mean_Hall_coefficient_1e-10_m3_C": -0.006}]}, "magnetoresistance": {"about": "The rise of the resistivity in a field, in % and to no finer than 0.001, for equal paths. It depends only on the field times the path. A mean is over fields and currents along x, y and z. These values have no lab check.", "transverse_mean": {"r²SCAN": {"100 T nm": 2.3, "1000 T nm": 56.0}, "PBEsol": {"100 T nm": 2.4, "1000 T nm": 59.0}, "LAK": {"100 T nm": 2.1, "1000 T nm": 53.0}, "HSE06": {"100 T nm": 2.0, "1000 T nm": 49.0}, "r²SCAN with spin–orbit coupling": {"100 T nm": 2.0, "1000 T nm": 54.0}}, "longitudinal_mean": {"r²SCAN": {"100 T nm": 1.1, "1000 T nm": 16.0}, "PBEsol": {"100 T nm": 1.1, "1000 T nm": 17.0}, "LAK": {"100 T nm": 1.0, "1000 T nm": 16.0}, "HSE06": {"100 T nm": 0.94, "1000 T nm": 14.0}, "r²SCAN with spin–orbit coupling": {"100 T nm": 0.92, "1000 T nm": 15.0}}, "in_r²SCAN_at_100_T_nm": {"field along x": {"current along x": 0.99, "current along y": 1.7, "current along z": 2.8}, "field along y": {"current along x": 1.7, "current along y": 1.0, "current along z": 2.8}, "field along z": {"current along x": 2.3, "current along y": 2.3, "current along z": 1.2}}}, "Fermi_surface": {"r²SCAN": {"rho_lambda_1e-16_ohm_m2": {"along a": 15.2, "along c": 17.7, "mean": 15.9}, "mean_speed_1e5_m_s": 3.82, "ballistic_conductance_1e15_S_m2": {"(001)": 0.432, "(100)": 0.496, "(110)": 0.464, "(101)": 0.449, "(111)": 0.456}}, "PBEsol": {"rho_lambda_1e-16_ohm_m2": {"along a": 15.1, "along c": 16.7, "mean": 15.6}, "mean_speed_1e5_m_s": 3.54, "ballistic_conductance_1e15_S_m2": {"(001)": 0.451, "(100)": 0.498, "(110)": 0.47, "(101)": 0.464, "(111)": 0.47}}, "LAK": {"rho_lambda_1e-16_ohm_m2": {"along a": 15.3, "along c": 18.5, "mean": 16.2}, "mean_speed_1e5_m_s": 3.97, "ballistic_conductance_1e15_S_m2": {"(001)": 0.418, "(100)": 0.492, "(110)": 0.456, "(101)": 0.437, "(111)": 0.444}}, "HSE06": {"rho_lambda_1e-16_ohm_m2": {"along a": 16.3, "along c": 19.6, "mean": 17.3}, "mean_speed_1e5_m_s": 4.55, "ballistic_conductance_1e15_S_m2": {"(001)": 0.39, "(100)": 0.461, "(110)": 0.429, "(101)": 0.412, "(111)": 0.419}}, "r²SCAN with spin–orbit coupling": {"rho_lambda_1e-16_ohm_m2": {"along a": 15.4, "along c": 18.0, "mean": 16.2}, "mean_speed_1e5_m_s": 3.74, "ballistic_conductance_1e15_S_m2": {"(001)": 0.429, "(100)": 0.49, "(110)": 0.458, "(101)": 0.442, "(111)": 0.449}}}, "at_0_K": {"Hall_coefficient_1e-10_m3_C": {"r²SCAN": {"equal_mean_free_paths": {"field along a": -3.44, "field along c": 0.837, "mean": -2.02}, "equal_relaxation_times": {"field along a": -1.16, "field along c": 2.08, "mean": -0.078}}}, "largest_change_of_a_component_with_finer_meshes_and_sheets_in_r²SCAN": {"equal_mean_free_paths": {"1e-10_m3_C": 0.001, "percent_of_the_largest_component": 0.0}, "equal_relaxation_times": {"1e-10_m3_C": 0.008, "percent_of_the_largest_component": 0.4}}}, "copper_calculated_likewise": {"Hall_coefficient_at_295_K_1e-10_m3_C": {"with_the_phonons'_scattering": {"r²SCAN": -0.399, "PBEsol": -0.389, "RPBE": -0.477}, "equal_mean_free_paths": {"r²SCAN": -0.357, "PBEsol": -0.358, "LAK": -0.35, "HSE06": -0.375}, "equal_relaxation_times": {"r²SCAN": -0.452, "PBEsol": -0.453, "LAK": -0.444, "HSE06": -0.472}}, "transverse_magnetoresistance_at_100_T_nm_percent": {"r²SCAN": 0.027, "PBEsol": 0.027, "LAK": 0.027, "HSE06": 0.028}}, "structure_in_r²SCAN": {"conventional_cell": {"lengths_A": [9.6412, 9.6412, 4.8938], "angles_deg": [90.0, 90.0, 90.0]}, "primitive_vectors_A": [[-4.8206, 4.8206, 2.4469], [4.8206, -4.8206, 2.4469], [4.8206, 4.8206, -2.4469]], "fractional_sites": [["Si", 0.8328, 0.6672, 0.5], ["Si", 0.3328, 0.8328, 0.1656], ["Si", 0.6672, 0.1672, 0.8344], ["Si", 0.1672, 0.3328, 0.5], ["Si", 0.75, 0.75, 0.0], ["Si", 0.25, 0.25, 0.0], ["Mo", 0.9231, 0.2239, 0.1471], ["Mo", 0.0769, 0.7761, 0.8529], ["Mo", 0.2239, 0.0769, 0.3008], ["Mo", 0.7761, 0.9231, 0.6992], ["Mo", 0.2761, 0.5769, 0.8529], ["Mo", 0.4231, 0.2761, 0.6992], ["Mo", 0.5769, 0.7239, 0.3008], ["Mo", 0.7239, 0.4231, 0.1471], ["Mo", 0.25, 0.75, 0.5], ["Mo", 0.75, 0.25, 0.5]]}, "notes_on_the_results": {"doubts": ["In HSE06 the program warned of a possible lower state, with a gap or unpaired spins, though true metals can get that warning too. None was searched for.", "In r²SCAN its bands' parts of the mean Hall coefficient for equal paths nearly cancel, so unequal scattering could change even its sign."]}, "run_times": ["r²SCAN relaxation of the crystal, with a search for lower electronic states, in our DFT code (16 atoms): 53 s on one H200.", "r²SCAN Fermi sheets at 295 K, with their orbits in a magnetic field, in our DFT code, in which at least one calculation stopped for want of memory: 129 s on 16 vCPUs (AMD EPYC).", "r²SCAN Fermi sheets at 295 K, with their orbits in a magnetic field, in our DFT code (16 atoms): 120 s on 16 vCPUs (Intel Xeon).", "r²SCAN Fermi sheets at 0 K, with their orbits in a magnetic field, in our DFT code, 2 runs (16 atoms): 33 to 77 s each on 16 vCPUs (AMD EPYC).", "PBEsol Fermi sheets at 295 K, with their orbits in a magnetic field, in our DFT code, in which at least one calculation stopped for want of memory: 136 s on 16 vCPUs (AMD EPYC).", "PBEsol Fermi sheets at 295 K, with their orbits in a magnetic field, in our DFT code (16 atoms): 74 s on 16 vCPUs (AMD EPYC).", "LAK Fermi sheets at 295 K, with their orbits in a magnetic field, in our DFT code, in which at least one calculation stopped for want of memory: 170 s on 16 vCPUs (AMD EPYC).", "LAK Fermi sheets at 295 K, with their orbits in a magnetic field, in our DFT code (16 atoms): 92 s on 16 vCPUs (Intel Xeon).", "HSE06 Fermi sheets at 295 K, with their orbits in a magnetic field, in our DFT code, in which at least one calculation stopped for want of memory: 650 s on 16 vCPUs (Intel Xeon).", "HSE06 Fermi sheets at 295 K, with their orbits in a magnetic field, in our DFT code (16 atoms): 110 s on 16 vCPUs (Intel Xeon).", "r²SCAN with spin–orbit coupling Fermi sheets at 295 K, with their orbits in a magnetic field, in our DFT code, in which at least one calculation stopped for want of memory: 368 s on 16 vCPUs (AMD EPYC).", "r²SCAN with spin–orbit coupling Fermi sheets at 295 K, with their orbits in a magnetic field, in our DFT code (16 atoms): 295 s on 16 vCPUs (Intel Xeon).", "r²SCAN Fermi sheets at 295 K, for the sum over their triangles, in our DFT code (16 atoms): 244 s on 16 vCPUs (AMD EPYC).", "PBEsol Fermi sheets at 295 K, for the sum over their triangles, in our DFT code (16 atoms): 66 s on 16 vCPUs (Intel Xeon).", "LAK Fermi sheets at 295 K, for the sum over their triangles, in our DFT code (16 atoms): 219 s on 16 vCPUs (Intel Xeon).", "HSE06 Fermi sheets at 295 K, for the sum over their triangles, in our DFT code (16 atoms): 110 s on 16 vCPUs (AMD EPYC).", "r²SCAN with spin–orbit coupling Fermi sheets at 295 K, for the sum over their triangles, in our DFT code, in which at least one calculation stopped for want of memory: 305 s on 16 vCPUs (Intel Xeon).", "r²SCAN with spin–orbit coupling Fermi sheets at 295 K, for the sum over their triangles, in our DFT code (16 atoms): 222 s on 32 vCPUs (Intel Xeon)."]}